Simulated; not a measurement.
{"formula": "KZn4(BO3)3", "space_group": "P2/c", "property": "an insulator's gap by self-consistent GW, the same whatever the starting functional", "method": {"name": "QSGW, starting from the crystal as relaxed in r²SCAN", "program": "VASP 6.6.1; our DFT code", "as_run": ["QSGW, by VASP on top of our DFT code's G₀W₀, on the structure that r²SCAN relaxed in our DFT code, without spin–orbit coupling or phonons. Starting from HSE06, the levels and orbitals are iterated in both G and the screening."], "by_quantity": ["band gap, least direct gap: QSGW"], "in_general": "Quasiparticle self-consistent GW iterates the levels and orbitals until they reproduce themselves, so it doesn't depend on the starting functional. Its screening lacks the attraction between electrons and holes and is too weak, so its gaps were 0.55 eV wider than measured ones on average over 154 crystals (Großmann and colleagues, 2025). Spin–orbit coupling and phonons, which both narrow gaps, are left out. Our DFT code calculates the first step and VASP the further cycles. Our own scripts extrapolate the first step in plane waves and k-points, add the cycles' change, corrected for their coarse mesh, and interpolate onto denser bands."}, "notes": ["QSGW, by VASP on top of our DFT code's G₀W₀, on the structure that r²SCAN relaxed in our DFT code, without spin–orbit coupling or phonons. Starting from HSE06, the levels and orbitals are iterated in both G and the screening."], "values": {"band_gap_by_QSGW_in_eV": 7.58, "least_direct_gap_by_QSGW_in_eV": 7.7}, "structure": {"cell": {"a": 6.891, "b": 4.99, "c": 12.508, "beta": 92.81}, "sites": [["K", "2e", 0, 0.2012, 0.25], ["Zn", "4g", 0.208, 0.337, 0.5601], ["Zn", "4g", 0.4881, 0.1515, 0.1231], ["B", "2f", 0.5, 0.6557, 0.25], ["B", "4g", 0.1868, 0.1507, 0.9502], ["O", "2f", 0.5, 0.3793, 0.25], ["O", "4g", 0.039, 0.2497, 0.8882], ["O", "4g", 0.2576, 0.1091, 0.4337], ["O", "4g", 0.2742, 0.2943, 0.0347], ["O", "4g", 0.4072, 0.2066, 0.6674]], "relaxed_in": "r²SCAN", "starting_structure": "a measured one from the Crystallography Open Database"}, "notes_on_the_results": {"notes": ["Band gap by QSGW: 7.58 eV, indirect, from the zone-boundary point k = (0.5, 0.5, 0) to Γ. The least direct gap is 7.70 eV, at Γ. Here k is in the reciprocal axes of the conventional cell.", "Between the two edge states HSE06 gives a gap of 4.75 eV, one step of GW from it gives 6.37 and QSGW gives 7.58."], "on_the_method": {"caveats": ["The numerical error is about ±0.14 eV, its largest part from the first step's extrapolations."], "uncertainty_of_the_calculation": {"band gap": "0.14 eV"}}}, "run_times": {"this_calculation": ["Our DFT code, G₀W₀@HSE06 quasiparticle energies with their ground state (34 atoms, 8 k-points, 1,096 bands, 100 eV screening cutoff): 47 s on 16 vCPUs (AMD EPYC).", "Our DFT code, G₀W₀@HSE06 quasiparticle energies with their ground state (34 atoms, 16 k-points, 1,096 bands, 100 eV screening cutoff): 2.5 min on 60 vCPUs (AMD EPYC).", "Our DFT code, G₀W₀@r²SCAN quasiparticle energies with their ground state, 2 runs (34 atoms, 2 k-points): 19 s (1,096 bands, 100 eV screening cutoff) and 35 s (1,202 bands, 105 eV screening cutoff) on 4 vCPUs (AMD EPYC).", "Our DFT code, G₀W₀@r²SCAN quasiparticle energies with their ground state (34 atoms, 2 k-points, 2,220 bands, 165 eV screening cutoff): 29 s on 16 vCPUs (AMD EPYC).", "Our DFT code, G₀W₀@r²SCAN quasiparticle energies with their ground state (34 atoms, 2 k-points, 4,242 bands, 260 eV screening cutoff): 2.8 min on 60 vCPUs (AMD EPYC).", "Our DFT code, r²SCAN single point with band energies (34 atoms, 24 k-points, bands at 6 k-points): 5 s on 16 vCPUs (AMD EPYC).", "Our DFT code, r²SCAN single point with band energies (34 atoms, 24 k-points, bands at 1 k-point): 8 s on 4 vCPUs (AMD EPYC)."]}}